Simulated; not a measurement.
{"formula": "Sr3MgRh3", "space_group": "Cmcm", "property": "Bader charges", "method": {"name": "r²SCAN, with Bader's analysis of the density", "program": "our DFT code", "known_error": "In our tests on over 100 crystals, our DFT code's and VASP's mean charges of an element differed by 0.01 e in the median, and by about 0.3 e at most, in perchlorates, where our DFT code's match a calculation with all the electrons."}, "notes": ["Sites are numbered by element in the order of the structure's list, and are given only where an element's atoms differ by 0.05 e or more.", "A Bader charge is not an oxidation state: in a salt it's usually smaller, and in an alloy it also counts how the atoms share the space.", "Our own script averages the atoms' charges, and gives any maximum of the density on a bond between two like atoms of a non-metal or metalloid to those atoms.", "Electrons between the atoms, as in an electride, count as an atom's unless the density has a maximum there."], "values": {"mean_charges_e": {"Sr": 1.25, "Mg": 1.3, "Rh": -1.68}, "charges_of_unlike_sites_e": {"Rh1": -1.43, "Rh2": -1.81}, "mean_basin_volumes_Å3": {"Sr": 20.5, "Mg": 9.8, "Rh": 33.7}}, "structure": {"cell": {"a": 4.423, "b": 11.119, "c": 14.041}, "sites": [["Sr", "4c", 0, 0.0021, 0.25], ["Sr", "8f", 0, 0.2831, 0.1085], ["Mg", "4a", 0, 0, 0], ["Rh", "4c", 0, 0.6892, 0.25], ["Rh", "8f", 0, 0.4293, 0.5895]], "relaxed_in": "r²SCAN", "starting_structure": "a calculated one from the Alexandria database"}, "ground_state": {"method": "r²SCAN", "program": "our DFT code", "energy_above_hull_meV_per_atom": 0, "magnetic_order": "none"}, "run_times": {"this_property": ["Our DFT code, r²SCAN single point with Bader charges (14 atoms, 288 k-points): 17 s on 16 vCPUs (AMD EPYC)."]}}